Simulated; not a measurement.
{"formula": "C8H12N2O3", "space_group": "P2_1", "property": "band gap", "method": {"name": "HSE06, without phonons or spin–orbit coupling, but for the values that name the coupling", "program": "dft", "known_error": "In our tests on crystals of molecules or rare-gas atoms, HSE06's gap was 2 to 4.6 eV narrower than our G₀W₀'s and 3.8 narrower than one measured band gap, though 0.3 above one edge of absorption."}, "structure": {"cell": {"a": 6.326, "b": 8.57, "c": 7.054, "beta": 99.99}, "sites": [["C", "2a", 0.0015, 0, 0.3456], ["C", "2a", 0.1176, 0.518, 0.1591], ["C", "2a", 0.2762, 0.4374, 0.3159], ["C", "2a", 0.2974, 0.5583, 0.4806], ["C", "2a", 0.2953, 0.746, 0.0212], ["C", "2a", 0.3687, 0.6845, 0.355], ["C", "2a", 0.4556, 0.1073, 0.7354], ["C", "2a", 0.4798, 0.1732, 0.9399], ["H", "2a", 0.0474, 0.0111, 0.8161], ["H", "2a", 0.0287, 0.7014, 0.5035], ["H", "2a", 0.0651, 0.7636, 0.2115], ["H", "2a", 0.1265, 0.4764, 0.015], ["H", "2a", 0.2379, 0.3168, 0.3447], ["H", "2a", 0.1984, 0.7161, 0.883], ["H", "2a", 0.3016, 0.8722, 0.038], ["H", "2a", 0.2959, 0.1205, 0.6507], ["H", "2a", 0.3584, 0.2618, 0.9477], ["H", "2a", 0.3974, 0.8017, 0.4128], ["H", "2a", 0.4278, 0.5271, 0.5973], ["H", "2a", 0.4604, 0.0817, 0.0427], ["O", "2a", 0.0892, 0.3667, 0.6939], ["O", "2a", 0.1708, 0.045, 0.2941], ["O", "2a", 0.4852, 0.4425, 0.2636], ["N", "2a", 0.1038, 0.6001, 0.5492], ["N", "2a", 0.1902, 0.6868, 0.1804]], "relaxed_in": "r²SCAN+rVV10", "starting_structure": "a measured one from the Crystallography Open Database"}, "values": {"band_gap_eV": 6.84, "gap_type": "direct", "valence_top_at": "Γ", "conduction_bottom_at": "Γ", "least_direct_gap_eV": 6.84, "band_gap_with_spin_orbit_eV": 6.84}, "ground_state": {"method": "r²SCAN+rVV10", "program": "dft", "energy_above_hull_meV_per_atom": 180, "band_gap_eV": 5.66, "magnetic_order": "none"}, "notes_on_the_results": {"notes": ["Spin–orbit coupling doesn't change the gap in r²SCAN on this structure, and so is taken not to change HSE06's.", "The remaining notes are on the crystal's structure and ground state.", "Its volume ends 5% smaller than in the measured structure from which it began. The calculation leaves out thermal and zero-point expansion."]}, "run_times": {"this_property": ["HSE06 single point with band energies (50 atoms, 20 k-points, bands at 6 k-points): 29 s on 16 vCPUs (Intel Xeon).", "r²SCAN single point, 2 runs (50 atoms): 9 s (36 k-points) and 21 s (108 k-points) on 16 vCPUs (Intel Xeon).", "r²SCAN single point with band energies, 2 runs (50 atoms, 36 k-points): 14 s (bands at 5 k-points) and 29 s (bands at 68 k-points) on 16 vCPUs (Intel Xeon).", "r²SCAN+SOC single point with band energies (50 atoms, 36 k-points, with a search for the band edges over many further k-points): 2.4 min on 16 vCPUs (Intel Xeon).", "Together these used 66 vCPU-minutes.", "Of these, the runs added for a study of the band edges with spin–orbit coupling (methods run: r²SCAN, r²SCAN+SOC) used 58 vCPU-minutes.", "A calculation may also rest on runs that weren't added for it."]}}